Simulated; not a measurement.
{"formula": "KMgBi", "space_group": "P4/nmm", "property": "band gap under pressure", "method": {"name": "r²SCAN+rVV10, from cells of slightly less and more volume with the shape and atoms relaxed, at 0 K", "program": "dft", "known_error": "In our tests of r²SCAN on nine mostly stiff crystals without moments, the gap's dE/d ln V was on average 1.0 eV from the measured one and its dE/dP 7 meV per GPa, though a soft crystal's error per GPa can be many times that."}, "notes": ["The remaining notes are on the crystal's structure and ground state.", "The ground state's two gaps alone don't show whether spin–orbit coupling has inverted the bands.", "Without spin–orbit coupling, the gap in r²SCAN+rVV10 of a compound of Pb, Bi or Po can be far wider than the real one, as it is in PbTe and Bi₂Te₃.", "With spin–orbit coupling a gap in r²SCAN+rVV10 is usually too narrow, unless the bands are inverted, so it needn't be nearer the real one than the gap without."], "caution": "Some of these results are doubtful; see the notes after them.", "structure": {"origin_choice": 2, "cell": {"a": 4.871, "c": 8.343}, "sites": [["K", "2c", 0.25, 0.25, 0.3505], ["Mg", "2a", 0.75, 0.25, 0], ["Bi", "2c", 0.25, 0.25, 0.7933]], "relaxed_in": "r²SCAN+rVV10", "starting_structure": "a calculated one from the Materials Project"}, "values": {"gap_slope_with_pressure_meV_per_GPa": 136, "gap_slope_with_log_volume_eV": -3.21, "least_direct_gap_slope_with_log_volume_eV": -3.33, "hydrostatic_bulk_modulus_GPa": 23.6}, "ground_state": {"method": "r²SCAN+rVV10", "program": "dft", "energy_above_hull_meV_per_atom": 0, "band_gap_eV": 0.98, "band_gap_with_spin_orbit_eV": 0.44, "magnetic_order": "none"}, "notes_on_the_results": {"notes": ["With 2% less and more volume (steps of 0.02 in ln V), and the shape and atoms relaxed, the pressure changes by +0.50 and −0.45 GPa, which is a bulk modulus of 23.6 GPa. Each 1% of volume changes a by 0.29% and c by 0.43%.", "The r²SCAN+rVV10 gap changes by +65 meV when squeezed and by −64 meV when stretched, so dE/d ln V is −3.21 eV and dE/dP is 135.9 meV per GPa.", "The least direct gap changes by +68 meV when squeezed and by −65 meV when stretched, so its dE/d ln V is −3.33 eV and its dE/dP is 140.8 meV per GPa.", "Spin–orbit coupling more than halves the gap in r²SCAN+rVV10, so these values, which leave it out, may be far off."]}, "run_times": {"this_property": ["r²SCAN+rVV10 relaxation in a fixed cell, 5 runs (6 atoms, 192 k-points): from 11 s (1 step) to 27 s (4 steps) on 4 vCPUs (AMD EPYC), summing to 90 s.", "r²SCAN+rVV10 single point with band energies, 3 runs (6 atoms): from 13 s (75 k-points, bands at 35 k-points) to 14 s (128 k-points, bands at 34 k-points) on 4 vCPUs (AMD EPYC), summing to 40 s.", "Together these used 8.7 vCPU-minutes."]}}